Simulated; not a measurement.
{"formula": "Ca3Ga2N4", "space_group": "C2/c", "property": "orbital make-up of the electronic states", "method": {"name": "r²SCAN, with Löwdin's projections of the states", "program": "our DFT code", "known_error": "In our tests on 61 crystals, our DFT code and VASP agreed within 0.05 eV on a centre and 1 point on a share nine times in ten, but another choice of orbitals often changes a share by 10 to 60% of itself, and typically moves a centre by 0.1 eV, or by 0.3 for an early metal's d and 0.7 for a metal's p."}, "notes": ["Our DFT code projects the states on free atoms' orbitals, made orthogonal by Löwdin's method, and our own script averages over energy, so counts and shares are approximate.", "A shell's centre is the mean energy of the middle 80% of its filled states, over all its element's atoms, and its marks are the means around their 10% and 90% points. Its count includes its share of the bonds, so a formally empty shell has one too.", "What a shell has below the lowest energy that is counted, as in the 2s bands of N, O and F, is left out, so its count can be short.", "Energies are from the valence-band top, and states are counted down to −12 eV, or −17 for Ga 4s. A shell may have gaps between its marks, so its centre is a mean and needn't be a level. Weight in a distant band can pull a mark far out, and the centre too.", "The shares of the highest filled and the lowest empty state are means over any states that are degenerate with them. Those within 0.3 eV can differ, since a flatter band nearby can outweigh that state.", "The empty d shell of Ca is projected on for the shares, and not for the counts.", "The d shell of Ca is wide enough to take in part of the neighbours' states, so its weight in the filled states can be too high.", "The remaining notes are on the crystal's structure and ground state.", "The gap in r²SCAN is typically 20 to 30% too narrow, by our tests."], "caution": "Some of these results are doubtful; see the notes after them.", "structure": {"cell": {"a": 10.628, "b": 8.321, "c": 5.553, "beta": 91.19}, "sites": [["Ca", "4e", 0, 0.1016, 0.25], ["Ca", "8f", 0.1163, 0.3647, 0.5449], ["Ga", "8f", 0.203, 0.1192, 0.9054], ["N", "8f", 0.1178, 0.325, 0.0186], ["N", "8f", 0.158, 0.0812, 0.568]], "relaxed_in": "r²SCAN", "starting_structure": "a measured one from the Crystallography Open Database"}, "values": {"filled_shells": {"Ga 4s": {"electrons_per_atom": 0.8, "centre_eV": -7.67, "lower_mark_eV": -14.9, "upper_mark_eV": -4.0}, "Ga 4p": {"electrons_per_atom": 1.0, "centre_eV": -2.98, "lower_mark_eV": -4.4, "upper_mark_eV": -1.6}, "N 2p": {"electrons_per_atom": 4.5, "centre_eV": -1.94, "lower_mark_eV": -4.6, "upper_mark_eV": -0.7}}, "shares_within_0.3_eV_of_the_valence_band_top_percent": {"N 2p": 91, "Ca 3d": 4, "Ga 4p": 1, "the rest": 4}, "shares_within_0.3_eV_of_the_conduction_band_bottom_percent": {"Ca 3d": 15, "N 2p": 9, "Ga 4s": 8, "Ga 4p": 1, "the rest": 67}, "shares_of_the_highest_filled_state_percent": {"N 2p": 95, "Ca 3d": 1, "the rest": 4}, "shares_of_the_lowest_empty_state_percent": {"Ga 4s": 9, "Ca 3d": 9, "N 2p": 4, "Ga 4p": 1, "the rest": 78}}, "ground_state": {"method": "r²SCAN", "program": "our DFT code", "energy_above_hull_meV_per_atom": 0, "magnetic_order": "none"}, "notes_on_the_results": {"notes": ["The rest of the states lies in shells that aren't named, such as most elements' outer s, or in no orbital, as between the atoms. At the conduction-band bottom it is so large that the named shells are a poor description. Most metals' empty p shells aren't projected on, so their neighbours' counts and shares take in part of that weight."]}, "run_times": {"this_property": ["Our DFT code, r²SCAN single point with density of states, 2 runs (18 atoms, 80 k-points, 810-point k-mesh for the density of states): 23 to 42 s each on 16 vCPUs.", "Of these, the runs added for the analysis of the shells used 11 vCPU-minutes.", "Of these, the runs added for the analysis of the band edges used 6.1 vCPU-minutes."]}}